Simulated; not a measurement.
{"formula": "ScPO4", "space_group": "I4_1/amd", "property": "the optical frequencies, with the atoms that move in each", "method": {"name": "lattice dynamics at Γ, starting from the crystal as relaxed in AM05", "program": "VASP 6.6.1", "run_in": "AM05", "as_run": ["VASP calculated the vibrations at Γ from displacements in AM05, for the relaxed crystal."], "in_general": "The harmonic frequencies at the zone centre of the primitive cell are calculated in the ground state's own method and magnetic order, for a metal or an insulator. They leave out the longitudinal shift, anharmonicity and the rest of the zone, so they can't show that a crystal is stable. Against 15 or more crystals' measurements, r²SCAN's and HSE06's highest frequency was typically 2 or 3% off, more if soft. Our DFT code gives the force constants, or VASP the forces on displaced atoms, from which our own scripts take them. The scripts impose the crystal's symmetry and the acoustic sum rule, and find the modes."}, "notes": ["VASP calculated the vibrations at Γ from displacements in AM05, for the relaxed crystal."], "structure": {"origin_choice": 2, "cell": {"a": 6.607, "c": 5.775}, "sites": [["Sc", "4a", 0, 0.75, 0.125], ["P", "4b", 0, 0.25, 0.375], ["O", "16h", 0, 0.0699, 0.2047]], "relaxed_in": "AM05", "starting_structure": "a measured one from the Crystallography Open Database"}, "values": {"lowest_optical_vibration_at_Γ_in_cm⁻¹": 123, "highest_vibration_at_Γ_without_the_longitudinal_shift_in_cm⁻¹": 1062}, "notes_on_the_results": {"notes": ["Optical vibrations at Γ in cm⁻¹, each with the element that has the largest share of its kinetic energy: 123 (100% O), 180 (×2, 87% O), 226 (×2, 51% Sc), 235 (87% Sc), 250 (100% O), 261 (×2, 65% Sc), 306 (100% O), 306 (×2, 46% O), 319 (59% Sc), 334 (64% O), 340 (×2, 97% O), 411 (100% O), 455 (100% O), 481 (×2, 70% O), 543 (100% O), 564 (×2, 76% O), 618 (58% O), 637 (69% O), 968 (×2, 59% O), 971 (100% O), 991 (100% O), 1013 (×2, 60% O), 1053 (56% O), 1062 (62% O). In a polar crystal these are the transverse frequencies.", "Each element's frequency in cm⁻¹, if one of its atoms moved in every primitive cell, all in step, with the other atoms held, as a root mean square over sites and directions: Sc 269, P 717 and O 588. The root mean square of all the frequencies at Γ, with the three acoustic ones as zero, is 573 cm⁻¹."]}, "run_times": {"this_calculation": ["VASP, AM05 forces in one displaced cell for Γ phonons, 8 runs (12 atoms, 72 k-points): 46 to 97 s each on 16 vCPUs, summing to 8.6 min."]}}